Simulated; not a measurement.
{"formula": "MoSe3SBr", "space_group": "P-1", "property": "spin–orbit splittings at the band edges", "method": {"name": "r²SCAN with spin–orbit coupling", "program": "dft", "known_error": "In our tests on 11 semiconductors with no atom heavier than tellurium, r²SCAN's split-off energies were typically 5% under the measured ones (in Carrier and Wei, arXiv:cond-mat/0403409), while its gaps are usually too narrow, and its spin splittings have had only one test against measurement (Sakano et al., arXiv:1205.3005)."}, "notes": ["The bands, and so the gap, were made self-consistent with spin–orbit coupling, with no atom moved.", "The crystal has an inversion, which with time reversal keeps every level twofold, so no band's spins are split.", "Coordinates of k are in the reciprocal axes of the conventional cell.", "The remaining notes are on the crystal's structure and ground state.", "The gap in r²SCAN+rVV10 is typically 20 to 30% too narrow, by our tests."], "values": {"r²SCAN_gap_without_the_coupling_eV": 1.39, "r²SCAN_gap_with_the_coupling_eV": 1.38, "valence_top_at": "zone-boundary point k = (0, 0.5, −0.5)", "conduction_bottom_at": "near k = (−0.33, 0.1, 0.56)", "valence_spin_splitting_meV": 0, "valence_spin_splitting_coefficient_α_eV_Å": 0, "conduction_spin_splitting_meV": 0, "conduction_spin_splitting_coefficient_α_eV_Å": 0}, "structure": {"cell": {"a": 6.315, "b": 7.619, "c": 7.294, "alpha": 113.09, "beta": 100.7, "gamma": 103.97}, "sites": [["Mo", "2i", 0.2195, 0.4992, 0.0006], ["Se", "2i", 0.1268, 0.696, 0.3284], ["Se", "2i", 0.3939, 0.2004, 0.9073], ["Se", "2i", 0.4573, 0.5409, 0.752], ["S", "2i", 0.0177, 0.665, 0.8486], ["Br", "2i", 0.2506, 0.0791, 0.3837]], "relaxed_in": "r²SCAN+rVV10", "starting_structure": "a calculated one from the Open Quantum Materials Database"}, "ground_state": {"method": "r²SCAN+rVV10", "program": "dft", "energy_above_hull_meV_per_atom": 22, "magnetic_order": "none"}, "notes_on_the_results": {"notes": ["Without the coupling, neither edge is a threefold level that lies clear of the other bands, so no split-off energy is given."]}, "run_times": {"this_property": ["r²SCAN single point (12 atoms, 36 k-points): 6 s on 4 vCPUs (AMD EPYC).", "r²SCAN single point (12 atoms, 150 k-points): 14 s on 16 vCPUs (Intel Xeon).", "r²SCAN single point with band energies, 2 runs (12 atoms, 36 k-points): 8 s (bands at 46 k-points) and 16 s (bands at 141 k-points) on 16 vCPUs (Intel Xeon).", "r²SCAN single point with band energies (12 atoms, 36 k-points, bands at 15 k-points): 22 s on 4 vCPUs (Intel Xeon).", "r²SCAN+SOC single point with band energies (12 atoms, 36 k-points, with a search for the band edges over many further k-points): 20 s on 16 vCPUs (Intel Xeon).", "Together these used 17 vCPU-minutes."]}}